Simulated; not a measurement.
{"material": "amorphous SiO₂/largely crystalline HfO₂ with an oxide layer of 75% Li and 25% Ba", "family": "dipole layers between amorphous silica and largely crystalline hafnia", "design": {"dopant": "Li", "codopant": "Ba", "share": 25}, "added_cations_1e14_per_cm2": {"Ba": 1.81, "Li": 5.44}, "method": "Learned potentials made this structure. NEP89 quenched the two films, and PET-MAD relaxed them, and then, with every mass set to 25 u, melted the middle of the stack at 5000 K, held it at 3200 K for 4.5 ps, cooled it to 1400 K in 9 ps and then to 100 K, and relaxed it. r²SCAN at 500 eV (PAW, Γ point, dipole correction) then relaxed it for up to 12 steps, towards 0.12 eV/Å. Atoms tagged 0 stayed where the potentials put them, and those tagged 2 moved as one body. The undoped stacks' and crystalline oxides' values were calculated beforehand in the DFT code, with the same PAW files. A threshold shift is the vacuum step of a blank, which is the same stack with a layer of HfO₂, less this stack's.", "check_against_measurements": "This method missed its check: for six elements, differences between mean shifts were 0.32 V off, where 0.25 was allowed and predicting no change gives 0.44. That supports a large change's direction, and not its size. The other quantities are unchecked. No measured shift was compared for Ba. No measured shift was compared for Li.", "limits": "There is no silicon channel, gate metal or fixed charge, and the layer was put at the interface by hand. The potentials have no explicit long-range electrostatics. PET-MAD's energies favour large dipoles more than r²SCAN's do, so it probably exaggerates differences between layers. The slab's free faces can set its gap. The melt's height is fixed by an assumed volume for each oxide, which the added thickness mostly repeats.", "note": "This is one small glass. Its step scatters from glass to glass by 0.6 to 1.2 V, depending on the layer, so only the mean of many is a prediction. A state's shares are as the DFT code divides it among the atoms, and another division would give other shares.", "zero_of_the_shifts": "The blank only adds HfO₂ to HfO₂, which should shift nothing, yet its vacuum step lies 0.26 ± 0.05 V from that of the stack with no layer, for an unknown cause. So the zero of these shifts is unsure by about that much, and those from the blank were mostly more negative than the measured ones.", "threshold_shift_of_all_cells_V": {"mean": -1.077, "standard_error": 0.077, "cells": 126, "mean_from_the_stack_with_no_layer": -0.805}, "r2SCAN": {"vacuum_step_hafnia_less_silica_eV": -2.427, "slab_gap_eV": 2.626, "highest_filled_state_shares": {"O": 0.93, "Si": 0.05, "Hf": 0.0, "Ba": 0.0, "Li": 0.02}, "lowest_empty_state_shares": {"O": 0.4, "Si": 0.0, "Hf": 0.6, "Ba": 0.0, "Li": 0.0}, "threshold_shift_V": 0.598, "largest_force_left_eV_per_angstrom": 0.101, "dopants": {"Ba": {"effective_coordination_number": 4.99, "oxygen_bond_angstrom": 2.707, "share_of_its_oxygens_on_Si": 0.64, "share_of_its_oxygens_on_Hf": 0.55}, "Li": {"effective_coordination_number": 2.55, "oxygen_bond_angstrom": 1.877, "share_of_its_oxygens_on_Si": 1.0, "share_of_its_oxygens_on_Hf": 0.08}}, "Si_O_Si_bridges": 41, "oxygens_on_one_Si": 14, "O_O_bonds": 0}, "structure_from_the_learned_potentials": {"cell_angstrom": [10.5, 10.5, 28.0], "elements": "O O Si O O Si O O O O Si Si O Si O O Si Si Si O Si O O O Si Si O O O O Si Si O O O O Si O O O O O Si O Si Si O Si O O O O Si O O O O O O O O Si O Si Si Si O O Si O O O O O Hf O O O O O O Hf Hf Hf Hf O Hf Hf O O O O O O O Hf O Hf O O O O O O Hf O Hf Hf O O Hf O Hf O O O O O Hf Hf Hf O O Hf O O O Hf O O O Hf Hf O O Hf O O O O Hf Hf O O O O Ba Li O Ba Li Li Li O Li Li O", "tags": "1001110011011110011100101001010001101000000101000011000101100111111101012112212121111221111122222121122112221122212211111111222211122122121122221111111111111", "positions_angstrom": [[9.427, 6.117, 11.035], [4.109, 6.675, 7.357], [1.584, 4.051, 7.88], [7.773, 9.584, 9.911], [6.759, 5.502, 11.159], [2.642, 5.56, 10.39], [2.352, 7.379, 5.604], [8.678, 5.124, 7.497], [3.824, 1.511, 10.331], [8.944, 3.47, 9.6], [1.629, 8.667, 6.324], [8.25, 5.357, 11.873], [5.089, 9.436, 15.215], [2.027, 8.347, 9.494], [8.2, 9.791, 12.514], [1.655, 8.47, 7.95], [7.398, 9.168, 8.413], [2.352, 7.887, 15.53], [7.668, 0.075, 11.188], [1.609, 1.261, 9.007], [3.836, 0.393, 6.182], [2.869, 3.189, 7.412], [1.61, 9.322, 15.57], [0.127, 3.354, 7.716], [5.943, 8.156, 14.616], [7.943, 5.652, 6.133], [7.91, 9.407, 5.313], [0.715, 8.079, 10.44], [6.96, 10.434, 7.493], [2.92, 6.999, 9.717], [5.672, 6.67, 7.777], [6.789, 10.482, 5.872], [5.194, 10.15, 5.632], [2.953, 9.616, 9.863], [9.645, 10.07, 14.782], [5.534, 3.272, 6.538], [0.267, 6.942, 11.537], [0.074, 8.82, 5.836], [6.182, 8.06, 8.472], [6.534, 6.389, 6.445], [7.602, 4.289, 5.261], [2.514, 9.981, 5.93], [3.943, 3.288, 6.183], [6.149, 0.627, 11.311], [9.007, 8.393, 6.039], [8.137, 10.095, 14.147], [3.984, 0.674, 7.787], [2.973, 6.073, 6.351], [8.116, 2.613, 7.164], [3.692, 1.853, 5.428], [0.354, 2.599, 11.538], [1.91, 4.416, 9.473], [9.042, 3.619, 8.012], [3.614, 4.779, 5.528], [7.008, 1.477, 5.228], [4.141, 5.081, 10.819], [8.846, 6.849, 5.486], [1.596, 5.868, 11.616], [8.556, 3.754, 12.048], [8.65, 8.45, 7.637], [5.913, 5.393, 8.745], [3.037, 0.65, 9.162], [8.659, 1.312, 10.989], [9.37, 2.752, 11.008], [5.102, 1.918, 11.252], [5.65, 4.747, 10.222], [7.965, 5.887, 13.351], [5.831, 3.155, 10.394], [7.038, 2.917, 5.998], [0.075, 7.421, 13.022], [1.665, 5.462, 7.102], [6.417, 4.129, 16.95], [0.421, 6.097, 22.766], [9.489, 7.875, 17.147], [2.536, 4.31, 18.623], [8.061, 7.838, 20.757], [5.341, 0.843, 20.952], [5.789, 6.828, 15.593], [8.106, 2.586, 22.712], [6.333, 0.764, 17.427], [0.416, 2.597, 22.771], [4.996, 9.739, 17.165], [2.579, 7.866, 18.725], [0.009, 5.974, 17.335], [5.248, 5.899, 17.259], [0.414, 9.6, 22.772], [6.813, 4.338, 22.339], [8.058, 7.812, 18.627], [1.31, 9.407, 18.43], [3.839, 1.004, 17.12], [5.567, 7.891, 13.104], [9.239, 6.045, 19.092], [8.061, 4.335, 20.754], [8.105, 9.583, 22.717], [5.34, 4.343, 20.949], [1.563, 7.848, 22.343], [0.091, 0.845, 20.955], [2.404, 0.789, 18.554], [2.811, 7.854, 20.756], [3.957, 4.264, 17.156], [10.341, 2.683, 15.177], [8.061, 0.834, 20.759], [5.34, 7.846, 20.951], [1.164, 0.946, 16.923], [5.206, 2.552, 17.644], [0.089, 7.847, 20.956], [4.225, 2.593, 21.238], [6.812, 7.838, 22.342], [9.158, 0.89, 17.094], [4.702, 2.209, 12.758], [1.561, 0.848, 22.346], [8.11, 6.082, 22.712], [9.476, 2.592, 21.24], [9.22, 2.633, 19.017], [5.664, 2.591, 22.766], [2.857, 9.599, 22.716], [7.286, 0.915, 14.387], [1.46, 2.554, 18.838], [7.852, 4.335, 18.599], [10.443, 9.773, 16.664], [0.008, 2.615, 17.126], [2.952, 7.436, 14.15], [6.769, 6.08, 18.557], [7.963, 0.969, 18.656], [2.812, 4.346, 20.753], [2.862, 6.098, 22.707], [2.859, 2.601, 22.715], [9.478, 6.092, 21.24], [7.522, 8.665, 14.735], [8.875, 9.639, 19.116], [4.004, 6.167, 18.998], [9.474, 9.594, 21.243], [6.81, 0.838, 22.343], [6.394, 8.558, 17.886], [5.668, 6.091, 22.763], [4.229, 6.094, 21.234], [3.893, 9.578, 19.025], [0.09, 4.342, 20.955], [1.425, 6.199, 18.775], [1.185, 4.315, 17.111], [1.566, 4.345, 22.341], [4.224, 9.595, 21.242], [5.663, 9.591, 22.77], [2.812, 0.852, 20.76], [1.215, 6.788, 15.964], [3.948, 2.622, 19.164], [1.074, 1.204, 13.654], [3.831, 8.095, 12.736], [9.123, 4.442, 17.018], [7.955, 3.428, 14.663], [1.476, 6.384, 13.71], [6.124, 6.236, 12.82], [5.554, 0.855, 13.703], [6.69, 2.662, 19.013], [8.888, 7.472, 13.784], [1.675, 2.531, 10.284], [3.474, 7.881, 16.854]]}, "structure_after_r2SCAN": {"cell_angstrom": [10.5, 10.5, 28.0], "elements": "O O Si O O Si O O O O Si Si O Si O O Si Si Si O Si O O O Si Si O O O O Si Si O O O O Si O O O O O Si O Si Si O Si O O O O Si O O O O O O O O Si O Si Si Si O O Si O O O O O Hf O O O O O O Hf Hf Hf Hf O Hf Hf O O O O O O O Hf O Hf O O O O O O Hf O Hf Hf O O Hf O Hf O O O O O Hf Hf Hf O O Hf O O O Hf O O O Hf Hf O O Hf O O O O Hf Hf O O O O Ba Li O Ba Li Li Li O Li Li O", "tags": "1001110011011110011100101001010001101000000101000011000101100111111101012112212121111221111122222121122112221122212211111111222211122122121122221111111111111", "positions_angstrom": [[9.426, 6.25, 10.981], [4.109, 6.675, 7.357], [1.584, 4.051, 7.88], [7.715, 9.648, 9.913], [6.711, 5.651, 11.125], [2.611, 5.576, 10.383], [2.352, 7.379, 5.604], [8.678, 5.124, 7.497], [3.8, 1.565, 10.25], [8.938, 3.635, 9.604], [1.629, 8.667, 6.324], [8.216, 5.553, 11.817], [5.177, 10.175, 15.059], [2.058, 8.365, 9.482], [8.294, 10.014, 12.442], [1.655, 8.47, 7.95], [7.398, 9.168, 8.413], [2.402, 8.782, 15.406], [7.616, 0.215, 11.13], [1.566, 1.134, 8.99], [3.836, 0.393, 6.182], [2.869, 3.189, 7.412], [1.749, 10.257, 15.442], [0.127, 3.354, 7.716], [5.991, 8.832, 14.511], [7.943, 5.652, 6.133], [7.91, 9.407, 5.313], [0.761, 8.151, 10.449], [6.96, 10.434, 7.493], [2.901, 6.986, 9.672], [5.672, 6.67, 7.777], [6.789, 10.482, 5.872], [5.194, 10.15, 5.632], [3.044, 9.594, 9.862], [9.728, 10.717, 14.652], [5.534, 3.272, 6.538], [0.288, 7.012, 11.525], [0.074, 8.82, 5.836], [6.182, 8.06, 8.472], [6.534, 6.389, 6.445], [7.602, 4.289, 5.261], [2.514, 9.981, 5.93], [3.943, 3.288, 6.183], [6.079, 0.707, 11.362], [9.007, 8.393, 6.039], [8.245, 10.59, 13.995], [3.984, 0.674, 7.787], [2.973, 6.073, 6.351], [8.116, 2.613, 7.164], [3.692, 1.853, 5.428], [0.262, 2.696, 11.534], [1.893, 4.408, 9.479], [9.042, 3.619, 8.012], [3.614, 4.779, 5.528], [7.008, 1.477, 5.228], [4.11, 5.112, 10.823], [8.846, 6.849, 5.486], [1.58, 5.913, 11.614], [8.518, 3.958, 12.058], [8.65, 8.45, 7.637], [5.913, 5.393, 8.745], [3.031, 0.625, 9.14], [8.493, 1.516, 10.854], [9.276, 2.901, 11.018], [5.01, 1.974, 11.24], [5.621, 4.807, 10.238], [7.909, 6.235, 13.231], [5.817, 3.226, 10.491], [7.038, 2.917, 5.998], [0.057, 7.538, 12.991], [1.665, 5.462, 7.102], [6.381, 4.995, 16.852], [0.335, 6.998, 22.632], [9.487, 8.784, 17.075], [2.484, 5.212, 18.49], [7.975, 8.739, 20.623], [5.255, 1.744, 20.818], [5.748, 7.558, 15.498], [8.02, 3.487, 22.578], [6.327, 1.668, 17.231], [0.33, 3.498, 22.637], [4.986, 10.613, 16.99], [2.548, 8.747, 18.581], [-0.043, 6.877, 17.213], [5.197, 6.75, 17.174], [0.328, 10.5, 22.638], [6.727, 5.238, 22.205], [8.023, 8.706, 18.498], [1.3, 10.291, 18.3], [3.828, 1.879, 16.961], [5.64, 8.518, 13.0], [9.187, 6.926, 18.957], [7.975, 5.236, 20.62], [8.02, 10.484, 22.584], [5.254, 5.244, 20.815], [1.477, 8.749, 22.209], [0.005, 1.746, 20.821], [2.402, 1.682, 18.41], [2.725, 8.755, 20.622], [3.909, 5.136, 17.044], [10.434, 3.521, 15.068], [7.975, 1.735, 20.625], [5.254, 8.747, 20.817], [1.172, 1.825, 16.796], [5.178, 3.428, 17.528], [0.003, 8.748, 20.822], [4.139, 3.494, 21.104], [6.726, 8.739, 22.208], [9.161, 1.744, 16.939], [4.434, 2.237, 12.71], [1.475, 1.748, 22.212], [8.024, 6.983, 22.578], [9.39, 3.493, 21.107], [9.168, 3.507, 18.884], [5.578, 3.492, 22.632], [2.771, 10.5, 22.583], [7.376, 1.414, 14.089], [1.428, 3.45, 18.692], [7.808, 5.216, 18.453], [10.493, 10.627, 16.506], [0.017, 3.504, 16.998], [2.953, 8.238, 14.035], [6.729, 6.972, 18.443], [7.943, 1.845, 18.497], [2.726, 5.246, 20.619], [2.776, 6.999, 22.573], [2.773, 3.502, 22.581], [9.392, 6.992, 21.106], [7.588, 9.236, 14.708], [8.822, 10.535, 19.01], [3.942, 7.048, 18.894], [9.388, 10.495, 21.11], [6.724, 1.739, 22.21], [6.378, 9.482, 17.759], [5.582, 6.992, 22.629], [4.143, 6.995, 21.101], [3.87, 10.476, 18.88], [0.004, 5.243, 20.821], [1.366, 7.101, 18.665], [1.162, 5.237, 16.973], [1.48, 5.246, 22.207], [4.138, 10.496, 21.108], [5.577, 10.492, 22.636], [2.726, 1.753, 20.626], [1.23, 7.767, 15.936], [3.892, 3.488, 19.031], [1.494, 2.026, 13.692], [3.898, 8.781, 12.559], [9.1, 5.304, 16.892], [7.969, 3.88, 14.644], [1.562, 6.973, 13.83], [6.22, 6.881, 12.563], [5.576, 1.125, 13.681], [6.646, 3.527, 18.893], [8.815, 7.91, 13.484], [1.481, 2.46, 10.182], [3.52, 8.753, 16.734]]}, "run_times": ["melt and quench of 2 cells with the learned potential PET-MAD, 64 runs (157 atoms): 1,957 to 4,808 s each on 4 vCPUs (AMD EPYC, Intel Xeon).", "r²SCAN relaxation, 126 runs (157 atoms): 85 to 944 s each on 16 vCPUs (AMD EPYC, Intel Xeon).", "HSE06 single point, 4 runs (157 atoms): 383 to 562 s each on 16 vCPUs (AMD EPYC)."]}